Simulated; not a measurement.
{"step": "Rh(CH3C(O)CHC(CH2)O)(C2H4)2* → Rh(C2H4)2* + CH3C(O)CHC(CH2)O*", "face": "Rh(111)", "about": "Part of a network of reactions for the thermal atomic layer deposition of Rh on itself. The slab was cut from the crystal at rev-vdW-DF2's lattice (a = 3.811 Å), and is 6.6 Å thick, with its lowest 50% of atoms held. In rev-vdW-DF2's tests of this slab with Cl, CO and an adatom, a finer k-mesh than the energies' moved an energy of adsorption by up to 0.01 eV (0.6%), a wider cell (where the site was the same) by 0.04 eV (2.1%), and more held layers by 0.06 eV (3.0%), where the percentages are of those energies' mean size. The clean slab has no moment in rev-vdW-DF2, but r²SCAN+rVV10 has a magnetic state that is 3 meV an atom lower, which isn't used.", "method": "Plane-wave PAW DFT in our DFT code. rev-vdW-DF2 made the structures and vibrations, from starts that learned potentials proposed, and r²SCAN+rVV10, optB88-vdW and RPBE are single points on those structures. optB88-vdW is close kin to rev-vdW-DF2, so their agreement shows little, and RPBE has no dispersion, so it binds large fragments too weakly. A star marks what is adsorbed. Each fragment is alone in its cell on a clean face, where a film that grows is crowded and rough. Energies are electronic, with no zero-point energy unless they say so. The slab is Rh100, with its lowest 50 atoms held, in a cell of 1.57 nm² by 25 Å, with a dipole correction. Its k-mesh is 2×2 shifted for structures and 3×3 for energies, which are extrapolated from a Gaussian smearing of 0.2 eV. Each energy had a search for lower electronic states. rev-vdW-DF2's also tested for a magnet, and the other methods have spin only where it found one. Wavenumbers are with the slab held still, so by the reduced mass the stretch of a bond to one of its atoms is too low, by up to about half where that atom is much the lighter. Reactants and products are each at their lowest found, and apart, from runs that aren't among those timed here. Atoms count as bonded within 1.22 times the sum of their covalent radii plus 0.1 Å, and hollows of different stacking aren't told apart.", "search": "The learned potential PET-MAD began 32 scans, and refined the lowest, which it also tried at 24 other places. Another learned potential climbed from 32 copies of the lowest tops. DFT tried 4 of the lowest paths, and a lower one may exist. Moves between sites and conformers are taken to be faster than the step. One calculator jumped between all these structures, which is the likely cause of any warning on its trajectory's energy.", "known_errors": ["Against 15 barriers of small molecules on Ru, Rh, Ir and NiAl, derived from measurements (three are those of functionals that match molecular beams, one of them RPBE), the mean absolute error was 0.41 eV (46% of the mean size) in rev-vdW-DF2, 0.50 (55%) in r²SCAN+rVV10, 0.35 (39%) in optB88-vdW and 0.16 (18%) in RPBE. On average rev-vdW-DF2 put the 7 from the gas 0.56 eV (77%) too low, the 5 splittings on the surface 0.29 eV (31%) too low and the 3 recombinations 0.28 eV (22%) too high. In rev-vdW-DF2, 29 differences between them of over 0.2 eV (0.87 on average) were 58% off, and 86% had the right sign. So rev-vdW-DF2 missed our pass mark (0.2 eV and 25%, with differences under 50% off and 85% right in sign). RPBE met it. Trends between faces are barely tested. No measured case had a halogen, a precursor or a large ligand, or was on Mo or a silicide.", "In all 26 whole reactions that were checked against tabulated enthalpies (of metal halides, carbonyls and RuO₄), all four methods put the way from the gaseous precursor to the film too far uphill, by a mean 1.6 to 1.9 eV a molecule (47% to 57% of the mean size). Their spread doesn't show this error, and how it's shared among the steps is unknown.", "A random 162 steps were searched again on PET-MAD alone, about three times as hard and from another seed. In rev-vdW-DF2 its top was over 0.1 eV lower (about 14% of a typical barrier) in 24, and that much higher in 11. Only 10 of the lower ones were converged saddles that lead to the products, and those were at most 0.5 eV lower.", "As a test of the program alone, VASP made r²SCAN+rVV10 single points on the same structures for 1099 steps of smaller fragments without spin. Its barriers differed from our DFT code's by a mean 0.004 eV (0.6% of their mean size), and by at most 0.03."], "outcome": "The top is a saddle that was converged on DFT's forces, with a negative curvature along its mode. DFT relaxations from its two sides gave the structures before and after it. Those could stop at 0.05 eV/Å, so either may be a shelf and no true minimum.", "top_above_the_reactants_eV": {"rev-vdW-DF2": 0.43, "r²SCAN+rVV10": 0.37, "optB88-vdW": 0.36, "RPBE": 0.31, "range": "0.12 eV, 33% of their mean size (0.07 eV without RPBE)"}, "reaction_energy_eV": {"rev-vdW-DF2": 0.05, "r²SCAN+rVV10": 0.03, "optB88-vdW": 0.04, "RPBE": -0.23, "range": "0.28 eV, of values near zero (0.02 eV without RPBE)", "signs": "differ, but only by RPBE's"}, "rates": {"about": "By transition-state theory, at kT/h over the highest in free energy of the top and the two sides, with no tunnelling, diffusion or count of equivalent paths. Where two fragments meet, a constant is per site, and is to be multiplied by both coverages. The adsorbate's atoms vibrate harmonically on a rigid slab, with imaginary modes and those under 50 cm⁻¹ raised to that, which understates the entropy of what is loosely bound.", "°C": [200, 300, 400], "forward": {"rev-vdW-DF2_zero_point_change_to_the_top_eV": -0.03, "rev-vdW-DF2_prefactor_over_the_top_at_300_°C_per_s": "1.9e+13", "log10_rate_constant_per_s": {"rev-vdW-DF2": [9.0, 9.8, 10.4], "r²SCAN+rVV10": [9.6, 10.3, 10.8], "optB88-vdW": [9.7, 10.4, 10.9], "RPBE": [10.2, 10.8, 11.2], "range": [1.2, 1.0, 0.8], "range_without_RPBE": [0.7, 0.6, 0.5]}}, "backward": {"rev-vdW-DF2_zero_point_change_to_the_top_eV": -0.02, "rev-vdW-DF2_prefactor_over_the_top_at_300_°C_per_s": "1.0e+12", "log10_rate_constant_per_s": {"rev-vdW-DF2": [8.2, 8.9, 9.3], "r²SCAN+rVV10": [8.5, 9.1, 9.5], "optB88-vdW": [8.8, 9.4, 9.8], "RPBE": [6.3, 7.3, 8.0], "range": [2.5, 2.1, 1.8], "range_without_RPBE": [0.6, 0.5, 0.5]}}}, "in_rev-vdW-DF2": {"apart": {"Rh(CH3C(O)CHC(CH2)O)(C2H4)2*": "Rh to 3 Rh; C to 3 Rh; H to 1 Rh; C to 1 Rh (×2); O to 1 Rh", "Rh(C2H4)2*": "Rh to 3 Rh; C to 1 Rh", "CH3C(O)CHC(CH2)O*": "C to 1 Rh (×3); O to 1 Rh (×2)"}, "along_the_path": {"before": {"eV_against_the_top_on_the_structures_mesh": -0.29, "parting_Rh1–O18_Å": 2.17, "bonded": "Rh to 3 Rh; C to 1 Rh (×4); O to 1 Rh (×2)"}, "top": {"eV_against_the_top_on_the_structures_mesh": 0.0, "parting_Rh1–O18_Å": 2.47, "bonded": "Rh to 2 Rh; C to 1 Rh (×3); O to 1 Rh (×2)"}, "after": {"eV_against_the_top_on_the_structures_mesh": -0.38, "parting_Rh1–O18_Å": 3.57, "bonded": "Rh to 3 Rh; C to 1 Rh (×3); O to 1 Rh (×2)"}}, "at_the_top": {"bonds_to_the_slab_Å": {"Rh1–Rh(s)": [2.45, 2.88], "C2–Rh(s)": [2.14], "C14–Rh(s)": [2.13], "O18–Rh(s)": [2.12], "C19–Rh(s)": [2.17], "O26–Rh(s)": [2.12]}, "own_bonds_Å": {"Rh1–C5": 2.04, "C2–C5": 1.47, "Rh1–C8": 2.09, "Rh1–C11": 2.11, "C8–C11": 1.42, "C14–C17": 1.45, "C17–O18": 1.31, "C17–C19": 1.47, "C19–C21": 1.45, "C21–C22": 1.51, "C21–O26": 1.28}, "bader_charge_e": -0.5, "bader_charges_e": {"Rh1": 0.43, "C2": -0.13, "C5": -0.08, "C8": -0.11, "C11": -0.08, "C14": -0.11, "C17": 0.67, "O18": -1.09, "C19": -0.11, "C21": 0.79, "C22": 0.0, "O26": -1.08}, "work_function_eV": {"clean": 5.42, "with_it": 4.4}, "d_band_centre_of_the_bonded_atoms_when_clean_eV": -1.77, "largest_move_of_a_slab_atom_Å": 0.18, "wavenumbers_cm-1": "25i 48 55 68 77 85 93 109 131 135 140 167 189 201 207 251 277 303 366 384 386 400 412 456 481 495 522 587 611 628 637 685 712 771 827 857 887 909 911 914 918 946 957 971 985 997 1019 1056 1149 1162 1183 1188 1202 1295 1333 1336 1370 1382 1399 1400 1413 1420 1435 1462 2711 2847 2923 2924 2979 2991 2992 2994 3009 3033 3040 3050 3073 3078", "structure_Å": "Rh1 0.00 0.00 2.29; C2 1.30 2.43 2.15; H3 2.29 2.05 2.44; H4 1.31 3.54 2.07; C5 0.20 1.91 2.97; H6 0.49 1.56 3.99; H7 -0.72 2.51 2.99; C8 -1.09 -1.23 3.58; H9 -0.60 -1.25 4.56; H10 -1.21 -2.21 3.11; C11 -1.90 -0.15 3.19; H12 -2.70 -0.31 2.45; H13 -2.09 0.70 3.86; C14 4.77 -0.66 2.23; H15 5.60 -1.25 2.63; H16 4.74 0.38 2.60; C17 3.48 -1.31 2.18; O18 2.40 -0.57 2.14; C19 3.42 -2.78 2.24; H20 4.32 -3.23 2.66; C21 2.20 -3.52 2.50; C22 2.29 -4.79 3.30; H23 3.29 -5.24 3.26; H24 1.54 -5.52 2.97; H25 2.07 -4.54 4.36; O26 1.03 -3.12 2.17; Rh(s) -0.57 -0.63 -0.01; Rh(s) 0.84 1.75 0.17; Rh(s) 4.91 -0.61 0.11; Rh(s) 2.17 -0.59 0.04; Rh(s) 3.53 -3.00 0.09; Rh(s) 0.81 -2.97 0.07"}}, "notes": ["Whatever has over nine atoms other than H is in a wider cell than the rest. Each energy is taken against its own cell's clean slab."], "run_times": ["a search for a fragment's poses with the learned potential PET-MAD (126 atoms): 1,834 s on 16 vCPUs (AMD EPYC).", "a search for a step's saddles with the learned potential PET-MAD (126 atoms): 2,548 s on 16 vCPUs (AMD EPYC).", "rev-vdW-DF2 search for a saddle and its ends in our DFT code, with the learned potential PET-MAD choosing the steps, 2 runs (126 atoms): 1,857 to 3,875 s each on 16 vCPUs (AMD EPYC).", "rev-vdW-DF2 relaxation of a slab in our DFT code (100 atoms): 59 s on 16 vCPUs (AMD EPYC).", "rev-vdW-DF2 single point on a slab in our DFT code, with a search for lower electronic states, 3 runs (100 to 126 atoms): 37 to 1,726 s each on 16 vCPUs (AMD EPYC).", "r²SCAN+rVV10 single point on a slab in our DFT code, with a search for lower electronic states, 2 runs (100 to 126 atoms): 352 to 646 s each on 16 vCPUs (AMD EPYC).", "optB88-vdW single point on a slab in our DFT code, with a search for lower electronic states, 2 runs (100 to 126 atoms): 75 to 178 s each on 16 vCPUs (AMD EPYC).", "RPBE single point on a slab in our DFT code, with a search for lower electronic states, 2 runs (100 to 126 atoms): 57 to 226 s each on 16 vCPUs (AMD EPYC).", "searches for saddles and their ends with a learned potential, and not DFT (126 atoms): 22 s on one shared H100.", "rev-vdW-DF2 force constants of an adsorbate by finite differences in our DFT code, 5 runs (126 atoms): 1,240 to 1,712 s each on 16 vCPUs (AMD EPYC)."]}